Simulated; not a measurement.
{"material": "amorphous Si₃₈Ba₃₅B₂₇ oxide", "nominal_atomic_percent": {"B": 10.74, "Ba": 13.92, "O": 60.24, "Si": 15.11}, "how_its_cells_were_made": "The learned potential PET-MAD-S 1.6 cooled 6 melts of about 99 atoms (starting temperature 4100 to 4500 K) at 110 to 120 K/ps, with its pressure corrected to DFT's, to 45% of their starting temperature, and then to 300 K in a few ps. VASP, in r²SCAN+rVV10 without spin, then relaxed each glass's atoms and volume at 0 K. Springs kept the hot anions from pairing. So fast a quench leaves more disorder than a real glass has, and the composition may really crystallise or unmix.", "caution": "Some of these results are doubtful; see the notes after them.", "cell": "Number 6 of 6. One cell's values scatter about the glass's.", "atoms_in_the_cell": {"B": 10, "Ba": 14, "O": 59, "Si": 15}, "structure": {"method": "A learned potential's quench, last relaxed in r²SCAN+rVV10 by our DFT code.", "cubic_cell_side_angstrom": 11.449, "positions_angstrom": {"B": [[6.32, 3.59, 6.76], [0.94, 8.22, 10.5], [8.18, 6.34, 9.93], [3.03, 7.53, 9.91], [1.29, 8.4, 1.58], [0.16, 9.21, 7.99], [6.49, 2.61, 0.87], [5.9, 9.38, 6.0], [11.11, 2.98, 9.04], [6.68, 3.93, 4.34]], "Ba": [[2.61, 11.34, 10.27], [2.24, 8.42, 5.05], [9.69, 7.92, 5.49], [4.81, 4.41, 9.93], [0.37, 4.12, 4.94], [9.76, 4.42, 0.75], [2.93, 4.33, 2.13], [8.0, 2.35, 8.86], [0.28, 6.09, 8.31], [4.27, 1.27, 5.74], [9.24, 8.76, 0.69], [5.69, 8.58, 9.17], [0.72, 0.3, 2.67], [7.0, 11.13, 3.59]], "O": [[2.83, 2.65, 9.74], [3.01, 3.95, 4.73], [7.04, 3.99, 0.8], [5.22, 7.35, 3.87], [0.43, 0.6, 0.13], [9.39, 2.66, 6.29], [5.69, 3.08, 7.79], [6.38, 2.01, 10.94], [7.44, 1.79, 1.68], [5.97, 4.34, 3.25], [5.41, 11.23, 9.62], [9.23, 11.21, 1.91], [11.26, 0.97, 6.63], [4.86, 5.49, 1.04], [3.26, 8.86, 10.08], [0.97, 10.46, 8.03], [10.99, 1.62, 9.29], [0.15, 6.82, 4.15], [7.15, 6.56, 4.96], [8.06, 4.02, 4.42], [0.73, 3.38, 8.2], [10.15, 9.5, 7.8], [5.54, 8.07, 6.46], [1.83, 11.08, 5.5], [7.69, 8.61, 3.28], [0.33, 4.74, 2.45], [3.87, 6.65, 9.35], [4.82, 0.81, 3.29], [4.66, 5.67, 6.04], [1.73, 7.08, 10.34], [2.76, 1.69, 1.82], [2.21, 1.24, 7.59], [9.81, 5.31, 6.13], [0.51, 8.29, 6.98], [0.21, 8.66, 9.45], [7.14, 6.32, 2.14], [10.21, 6.76, 1.84], [5.15, 2.67, 1.4], [8.32, 11.23, 8.2], [4.75, 0.23, 0.68], [3.15, 3.75, 7.33], [5.05, 10.15, 5.38], [6.77, 0.91, 6.36], [1.46, 9.3, 2.54], [9.35, 1.56, 11.34], [9.07, 0.02, 5.6], [5.96, 3.44, 5.41], [7.25, 9.7, 6.32], [7.52, 4.3, 6.99], [9.98, 10.8, 10.17], [9.33, 6.41, 10.45], [10.64, 1.76, 4.16], [7.0, 6.14, 9.52], [0.77, 8.8, 0.31], [7.32, 11.16, 0.12], [2.02, 5.87, 6.28], [10.25, 3.88, 9.51], [8.23, 8.93, 9.64], [1.43, 7.03, 1.82]], "Si": [[4.31, 1.32, 1.88], [3.2, 4.83, 6.06], [2.26, 2.75, 8.28], [5.57, 6.82, 5.42], [8.74, 4.15, 5.93], [5.92, 0.39, 10.97], [10.09, 1.33, 5.57], [9.17, 10.02, 8.98], [6.86, 7.28, 3.42], [1.18, 0.12, 6.87], [10.65, 0.76, 10.63], [0.11, 6.37, 2.6], [7.81, 11.23, 6.65], [6.18, 5.03, 1.76], [8.4, 0.69, 0.94]]}}, "density": {"method": "The volume that VASP's r²SCAN+rVV10 gave after the learned potential's quench.", "known_error": "It was 4% from the measured density (root mean square) in 45 oxide glasses and dense films.", "g_per_cm3": 3.76}, "thermal_conductivity": {"method": "Calculated by the harmonic theory of Allen and Feldman, in r²SCAN+rVV10 without spin, by our plane-wave PAW DFT code. That relaxed the cell's atoms again at its volume, to 0.003 eV/Å, and found its force constants by perturbation theory, at 500 eV and Γ. They were interpolated to 4×4×4 wavevectors, with the long-ranged forces of the Born charges. A mode's diffusivity sums its couplings to the others by the heat flux, and we gave that sum's delta function a Gaussian's standard deviation of 1.3 meV, which is four spacings of the lower half of the modes. The modes have Bose–Einstein statistics, and the structure is frozen at every temperature. Anharmonicity, the long free paths of sound waves, any electrons' heat and a film's interfaces are left out.", "known_error": "It usually reads low, and it failed its check on films. For about 55 bulk oxide glasses at room temperature, it gave a median 0.8 of the measured value, and 0.65 to 1.1 for eight in ten. About a quarter of those were measured as diffusivities, which we multiplied by our own heat capacities. For 19 oxide and nitride films the median was 0.8 too, but that range was 0.5 to 1.6, and it predicted the changes between one laboratory's films no better than assuming none. In–Zn and In–Ga–Zn oxides read 0.45 to 0.75, and no oxide of Hf or Zr could be checked. Other temperatures are nearly unchecked, and the cold values can be much lower still, as Si₃N₄'s was at 100 K.", "at_300_k_w_per_m_k": 0.439, "along_x_y_and_z_at_300_k_w_per_m_k": [0.432, 0.474, 0.411], "by_temperature_w_per_m_k": {"100 K": 0.282, "150 K": 0.345, "200 K": 0.387, "250 K": 0.417, "300 K": 0.439, "400 K": 0.47, "500 K": 0.491, "600 K": 0.504}}, "dielectric_response": {"method": "Perturbation theory in r²SCAN+rVV10 by our DFT code, on a shifted 2×2×2 mesh, with the ions' part from the harmonic modes at Γ. One soft mode can dominate that part in a cell.", "known_error": "These weren't themselves checked against measurements. In 356 oxide cells both constants were a median 2% above those of a method in VASP, whose static constant erred by about 25% against measured oxides. That one was 1.6 to 1.8 times too high for five of nine films with much La or Zr, and only 0.4 to 0.6 of the four highest measured constants, those of Nb₂O₅, SrTa₂O₆, LaLuO₃ and a bismuth borate.", "electronic_dielectric_constant": 2.65, "static_dielectric_constant": 7.89, "mean_born_charges_e": {"B": 2.13, "Ba": 2.62, "O": -1.75, "Si": 3.03}}, "notes_on_the_results": {"caution": ["In this cell, as last relaxed in r²SCAN+rVV10 by our DFT code, boron has only two neighbours within 2 Å at 1 of 10 sites. The learned potential's fast quench often leaves such atoms, which a real glass needn't have. In r²SCAN+rVV10, cells with them typically have a harmonic mode at 1,800 to 2,100 cm⁻¹, which cells without them lack."]}, "run_times": ["r²SCAN+rVV10 relaxation, perturbation theory with a field and Allen–Feldman sums in our DFT code (98 atoms): 394 s on 16 vCPUs (AMD EPYC)."]}